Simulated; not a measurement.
{"formula": "Ga2Se5", "space_group": "I4/m", "property": "electronic permittivity and Born charges", "method": {"name": "HSE06 perturbation theory, with the ions held, on the structure from r²SCAN+rVV10", "program": "dft", "known_error": "In our tests of HSE06 on 19 crystals without moments, the electronic permittivity was typically 2% from the measured one, and at worst 35% too low."}, "notes": ["The indices and the reflectance, at normal incidence, hold well below the gap and above the vibrations, and the polarisability is by Clausius and Mossotti's relation. A single permittivity is a mean over directions, and the single index and the reflectance follow from the mean electronic permittivity. The principal indices are listed lowest first, and the birefringence is their spread.", "Tensors have x along a and y in the plane of a and b, and a Born tensor is that of the atom at its site's listed position, with a row for each direction of the field. An element's sites are numbered in the structure's order.", "The structure's stability wasn't tested in HSE06.", "The remaining notes are on the crystal's structure and ground state.", "The gap in r²SCAN+rVV10 is typically 20 to 30% too narrow, by our tests."], "caution": "The crystal's structure or ground state is in some doubt; see the notes after the results.", "values": {"electronic_permittivity": 9.4, "refractive_index": 3.07, "principal_refractive_indices": [2.648, 3.255, 3.255], "birefringence": 0.608, "reflectance_below_the_gap": 0.258, "electronic_polarisability_Å3_per_formula_unit": 30.0, "electronic_permittivity_tensor": [[10.6, 0, 0], [0, 10.6, 0], [0, 0, 7.01]], "born_charges_e": [{"site": "Ga", "mean": 2.88, "tensor": [[2.59, 1.32, 0], [-1.32, 2.59, 0], [0, 0, 3.47]]}, {"site": "Se1", "mean": 3.59, "tensor": [[5.78, -1.34, 0], [1.34, 5.78, 0], [0, 0, -0.79]]}, {"site": "Se2", "mean": -2.34, "tensor": [[-1.32, -0.31, 0], [0.34, -4.16, 0], [0, 0, -1.54]]}]}, "structure": {"cell": {"a": 7.283, "c": 6.425}, "sites": [["Ga", "4d", 0, 0.5, 0.25], ["Se", "2a", 0, 0, 0], ["Se", "8h", 0.1752, 0.3214, 0]], "relaxed_in": "r²SCAN+rVV10", "starting_structure": "a calculated one from the Alexandria database"}, "ground_state": {"method": "r²SCAN+rVV10", "program": "dft", "energy_above_hull_meV_per_atom": 39, "magnetic_order": "none"}, "notes_on_the_results": {"notes": ["The remaining notes are on the crystal's structure and ground state.", "Another structure of this formula, one from OQMD in space group C2/m, lies 6 meV per atom below the crystal."]}, "run_times": {"this_property": ["HSE06 single point (7 atoms, 3×3×3 k-mesh): 14 s on 16 vCPUs (AMD EPYC).", "HSE06 DFPT permittivity and Born charges with their ground state (7 atoms, 3×3×3 k-mesh, 6×6×6 k-mesh for the field's response in a reduced basis, 8×8×8 k-mesh for the sum of the electric susceptibility, 2×2×2 k-mesh for the exact exchange in that response): 13 min on 16 vCPUs (AMD EPYC).", "Together these used 3.6 vCPU-hours."]}}